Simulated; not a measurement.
{"formula": "La2RuIr3Ge4", "space_group": "P-4m2", "property": "Mössbauer parameters", "of": {"nucleus": "99Ru"}, "method": {"name": "r²SCAN", "program": "dft", "known_error": "In our tests its isomer shifts missed 11 measured ones by 0.06 mm/s on average, of a range of 1.9."}, "notes": ["The parameters are for atoms at rest. Velocities are for the γ ray of 89.4 keV. The coupling is eQVzz, for the excited level's tabulated quadrupole moment Q of +231 mb (Stone, IAEA, INDC(NDS)-0833, 2021).", "The isomer shift is against Ru metal, from the density at the nucleus by a straight line that is fitted to the measured shifts of 11 sites. Four of those are complex ions, which we calculated in salts of our own choice. We haven't compared this nucleus's calculated couplings with measured ones.", "Spin–orbit coupling is left out, which can move the gradients at and beside Ir. In our tests it moved some heavy elements' by next to nothing, and Bi's in Bi₂Se₃ by over half."], "values": {"sites": {"Ru": {"isomer_shift_mm_per_s": -0.47, "quadrupole_coupling_mm_per_s": 0.35, "Vzz_1e21_V_per_m2": 4.49, "asymmetry": 0, "Vzz_axis": "along c"}}}, "structure": {"cell": {"a": 4.336, "c": 9.945}, "sites": [["La", "2g", 0, 0.5, 0.2511], ["Ru", "1a", 0, 0, 0], ["Ir", "1b", 0.5, 0.5, 0], ["Ir", "2g", 0, 0.5, 0.6257], ["Ge", "1c", 0.5, 0.5, 0.5], ["Ge", "1d", 0, 0, 0.5], ["Ge", "2g", 0, 0.5, 0.8761]], "relaxed_in": "r²SCAN", "starting_structure": "a calculated one from the Alexandria database"}, "ground_state": {"method": "r²SCAN", "program": "dft", "energy_above_hull_meV_per_atom": 14, "magnetic_order": "none"}, "notes_on_the_results": {"notes": ["By Löwdin's projections, Ru's d orbitals hold 7.51 electrons, and dxy + dx²−y² − (dxz + dyz)/2 − dz² is −0.32, with z along the axis of Vzz. These counts move charge from anions to cations, so they compare only between sites with like neighbours, and to about 0.03 electron. A positive imbalance makes Vzz more positive, but uneven p orbitals, which aren't counted, often outweigh it."]}, "run_times": {"this_property": ["r²SCAN single point with electric field gradients (10 atoms, 2,250 k-points): 37 s on 16 vCPUs (AMD EPYC).", "r²SCAN single point with electric field gradients (10 atoms, 968 k-points): 58 s on 4 vCPUs (AMD EPYC).", "r²SCAN single point (10 atoms, 486 k-points): 49 s on 4 vCPUs (AMD EPYC).", "Together these used 17 vCPU-minutes."]}}